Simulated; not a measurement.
{"formula": "La5Zn2N2", "space_group": "Ima2", "property": "plasma frequency and Fermi velocity", "method": {"name": "r²SCAN+rVV10", "program": "The DFT code and BoltzTraP2 26.3.1", "known_error": "In our tests on 28 metals, its plasma frequencies missed the measured ones by 13% in the median and were mostly too high, most of all in the magnets Fe and FeSn, at 1.7 and 2.6 times the measured."}, "notes": ["BoltzTraP2 interpolated the bands from 537 irreducible k-points. The sums over the Fermi surface are at 300 K, without spin–orbit coupling. The plasma frequency is Drude's, unscreened. All electrons are taken to have one mean free path λ, which isn't calculated. Correlations that make electrons heavier are left out."], "structure": {"cell": {"a": 18.638, "b": 7.32, "c": 7.087}, "sites": [["La", "4b", 0.25, 0.1228, 0], ["La", "8c", 0.0118, 0.2453, 0.1502], ["La", "8c", 0.1399, 0.5478, 0.9191], ["Zn", "8c", 0.102, 0.5173, 0.3966], ["N", "4a", 0, 0, 0.4032], ["N", "4b", 0.25, 0.0865, 0.3463]], "relaxed_in": "r²SCAN+rVV10", "starting_structure": "a calculated one from the Alexandria database"}, "values": {"plasma_frequency_eV": 1.85, "rms_fermi_velocity_1e5_m_per_s": 2.31, "resistivity_times_mean_free_path_1e-16_ohm_m2": 36.4, "lowest_plasma_frequency_eV": 1.15, "highest_plasma_frequency_eV": 2.28, "resistivity_times_mean_free_path_along_best_axis_1e-16_ohm_m2": 26.3, "resistivity_times_mean_free_path_along_worst_axis_1e-16_ohm_m2": 84.5}, "ground_state": {"method": "r²SCAN+rVV10", "program": "dft", "energy_above_hull_meV_per_atom": 89, "magnetic_order": "none"}, "notes_on_the_results": {"notes": ["The plasma frequency is 2.28 eV along c, 1.93 along b and 1.15 along a, with a root mean square of 1.85. On their own k-mesh, these sums have 0.66 states per eV and atom at the Fermi level.", "The resistivity times λ is 26.3 × 10⁻¹⁶ Ω m² along c, 30.7 along b and 84.5 along a, with a harmonic mean of 36.4."]}, "run_times": {"this_property": ["r²SCAN+rVV10 single point with band energies, 7 runs (18 atoms, 120 k-points): from 21 s (bands at 32 k-points) to 3.4 min (bands at 320 k-points) on 16 vCPUs, summing to 9.7 min.", "BoltzTraP2, band interpolation and Boltzmann transport, 4 runs (18 atoms, 9 bands): from 2 s (197 irreducible k-points) to 3 s (537 irreducible k-points) on 4 vCPUs (Intel Xeon), summing to 11 s.", "Together these used 2.6 vCPU-hours."]}}